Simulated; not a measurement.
{"formula": "CdS", "space_group": "P6_3mc", "property": "the elastic constants, and the bulk, shear and Young's moduli", "method": {"name": "small strains, starting from the crystal as relaxed in OFR2", "program": "VASP 6.6.1", "run_in": "OFR2", "as_run": ["VASP strained the relaxed crystal, in OFR2."], "in_general": "The cell is strained slightly along each independent direction, its atoms are relaxed, and the elastic constants are read from the stresses, in the ground state's own method and magnetic order. The moduli are Hill's means for a dense polycrystal at 0 K. They say how a perfect crystal gives at first, and nothing of when it yields or breaks. Our DFT code, VASP or ABINIT gives the forces and stresses, and our own scripts fit the constants to them. Outside our DFT code they also relax the atoms, and they correct VASP's stress for its cutoff."}, "notes": ["VASP strained the relaxed crystal, in OFR2."], "structure": {"cell": {"a": 4.136, "c": 6.721}, "sites": [["Cd", "2b", "1/3", "2/3", 0], ["S", "2b", "1/3", "2/3", 0.3767]], "relaxed_in": "OFR2", "starting_structure": "a measured one from the Crystallography Open Database"}, "values": {"bulk_modulus_in_GPa": 62, "shear_modulus_in_GPa": 16, "Young's_modulus_in_GPa": 45}, "notes_on_the_results": {"notes": ["Elastic constants in GPa (atoms relaxed under strains of about 1%, x along a and y in the plane of a and b): C₁₁ = 85.0, C₁₂ = 53.8, C₁₃ = 46.0, C₃₃ = 92.3, C₄₄ = 14.0.", "A polycrystal, by Hill's mean: bulk modulus 61.6 GPa, shear modulus 16.2 GPa, Young's modulus 44.6 GPa, Poisson's ratio 0.38."]}, "run_times": {"this_calculation": ["The learned potential PET-OMat, finite-difference Hessian to precondition DFT's relaxation, 5 runs (4 atoms): 11 to 12 s each on 4 vCPUs (AMD EPYC), summing to 56 s.", "VASP, OFR2 relaxation in a fixed cell for the elastic constants, 3 runs (4 atoms, 245 k-points): from 50 s (2 steps) to 3.9 min (3 steps) on 4 vCPUs (AMD EPYC), summing to 7.9 min.", "VASP, OFR2 relaxation in a fixed cell for the elastic constants, 2 runs (4 atoms, 245 k-points, 3 steps): 1.7 to 2.0 min each on 16 vCPUs (AMD EPYC).", "Together these used 95 vCPU-minutes."]}}